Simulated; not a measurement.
{"formula": "BiMnO4", "space_group": "I4_1md", "property": "magnetocrystalline anisotropy and orbital moments", "method": {"name": "r²SCAN with spin–orbit coupling, by second variation with a local stand-in for r²SCAN's exchange–correlation kernel in the spins' response", "program": "dft", "known_error": "On 20 ferromagnetic metals in our tests, given their measured structures and orders, it had the measured easy direction for 15 and the anisotropy constant within a factor of two for 10, but another order can reverse its sign."}, "notes": ["These values belong to the calculated collinear order, which may well not be the real one, and another order would have others.", "The finest k-mesh has 2,048 points, with 89 empty bands and a smearing of 0.1 eV.", "The remaining notes are on the crystal's structure and ground state.", "r²SCAN+U can choose the wrong magnetic order, or give one to a crystal that really has none."], "caution": "The crystal's structure or ground state is in some doubt; see the notes after the results.", "structure": {"cell": {"a": 6.835, "c": 6.285}, "sites": [["Mn", "4a", 0, 0, 0], ["Bi", "4a", 0, 0, 0.4889], ["O", "8b", 0, 0.1886, 0.7573], ["O", "8b", 0, 0.1915, 0.2268]], "relaxed_in": "r²SCAN+U (U = 1.7 eV on Mn)", "starting_structure": "a guess, made by putting other elements into a structure that a learned potential had relaxed, and scaling its cell"}, "values": {"anisotropy_constant_MJ_per_m3": null}, "ground_state": {"method": "r²SCAN+U", "program": "dft", "energy_above_hull_meV_per_atom": 135, "magnetic_order": "ferromagnetic", "kind_of_order_is_decided_in_this_method": false}, "notes_on_the_results": {"notes": ["None of the figures below is given as a value, since it is an oxide or a halide that comes out as a metal, which is often false and then spoils the anisotropy.", "Spin–orbit coupling is added to the collinear state by second variation. In r²SCAN the spin moments within atomic spheres are Mn 3.22 μB. This calculation leaves out the U, so its moments and gap differ from the ground state's. The net spin moment gives μ₀M = 0.61 T.", "The spins come out lying in the plane at right angles to c. Along c they cost 0.126 meV per magnetic atom more, so K = −0.274 MJ/m³, to within about 0.047 from the k-points and their smearing.", "Orbital moments within atomic spheres, in second variation, with the spins along c and then along a, and positive where parallel to the atom's spin: Mn −0.009 and −0.020; Bi −0.002 and −0.003 μB.", "The remaining notes are on the crystal's structure and ground state.", "The crystal comes out as a metal with its U, which suits insulators: a U favours moments, and an order of charges or orbitals that would open a gap can be missed."]}, "run_times": {"this_property": ["r²SCAN single point with force-theorem magnetic anisotropy (12 atoms, 256 k-points, spin-polarised): 2.1 min on 4 vCPUs (AMD EPYC).", "r²SCAN single point with force-theorem magnetic anisotropy (12 atoms, 256 k-points, 2,048-point k-mesh for the non-self-consistent bands, spin-polarised): 2.1 min on 16 vCPUs (AMD EPYC).", "pymatgen, Ewald sums of magnetic dipoles: 1 s on 4 vCPUs (AMD EPYC).", "Together these used 42 vCPU-minutes."]}}